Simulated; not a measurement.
{"material": "amorphous Si₄O₅N₂", "defect": "Co in place of Si", "method": "These results are calculated by density functional theory, in the hybrid HSE06 unless a key names another functional. The film is modelled by 6 periodic cells, with no surface, which were chosen from 32 for a low energy, a wide gap and few dangling bonds. First learned NEP potentials quenched them from the melt at about 4 K/ps and a chosen density, with springs against gas molecules, and the learned PET-MAD-S 1.6 annealed those. r²SCAN then aged each by keeping whichever of over 100 local disturbances lowered it, and r²SCAN+rVV10 relaxed it to zero stress. Plain r²SCAN then relaxed its atoms once more. Each site is a random Si atom of a cell. The film only relaxes about the defect, and isn't melted or annealed with it, so an impurity that was there during growth may be bonded otherwise. Our plane-wave PAW DFT code relaxed each charge at fixed volume and spin, first in r²SCAN (500 eV) from distorted starts and from the neighbouring charges' structures, and then in HSE06 (450 eV) from the best of those, at the k-point (¼, ¼, ¼), with Γ too for the band edges. Spin–orbit coupling and zero-point motion are left out. Charged cells have Kumagai and Oba's correction, and vertical levels that of Gake et al., both in our own code, with the film's dielectric constants from perturbation theory in r²SCAN, at Γ in one to three of its cells.", "known_error": "In our tests, mostly on vacancies, H and main-group guests in oxides and nitrides, a site's thermodynamic level in HSE06 moved by 0.05 eV in VASP at the same structures (root mean square), by 0.2 in a cell four times as large, and by 0.2 with 60% more starts, which moved a mean of six sites by 0.1. Most hardly moved, and a few by 1 eV or more. Those starts moved HSE06's vertical levels by 0.4 eV, and formation energies in both HSE06 and r²SCAN by 0.2, apart from two sites in Si₃N₄. Where we compared them, HSE06's gaps of such cells lay from about 1.5 eV under measured ones (SiO₂ and AlN) to about 1 over (Nb₂O₅), so whether a level near an edge is in a real film's gap isn't settled.", "check_against_measurements": "We found no measured level of an identified defect in an amorphous nitride. In HSE06, eleven vertical levels in amorphous oxides were 0.9 eV from measured absorption, photoemission and detrapping energies (root mean square), which misses our bar of 0.6, though an absorption also has the attraction that these leave out. The error in a change was 1.2 eV, against 2.1 for predicting none. HSE06's thermodynamic levels in two silicate glasses failed against redox potentials in melts: under 80% of pairs were in order, and changes were worse than predicting none. A melt compensates each charge and these cells don't, and the errors follow the defect's charge, by about 1 eV for each unit.", "warnings": ["Some of these results are doubtful; see the notes after them."], "definitions": "A level is the Fermi level at which two relaxed charges are equal in energy, whatever barrier lies between them. A vertical level keeps the atoms of its first charge, and has no attraction between electron and hole. Each method's edges are its own highest filled and lowest empty levels of the same cell with nothing added. They can be tail states, and they and the film's own traps can lie on the miscoordinated atoms that a fast quench leaves. U is the level at which a charge gains an electron less that at which it loses one. It is given only at sites where every carrier is on or beside the defect, and the spin on the Co changes in both steps with no bond between anions made or broken, so its mean needn't be the difference of the mean levels. A carrier counts as spread if under about half of it lies in a sphere of 15 atoms' volume. So small a cell can't hold a shallow, hydrogen-like state. A state with no unpaired electron is spin-restricted. Each method has its own state of each charge, which is the lowest that it found, except that one with a spread carrier has to be 0.7 eV lower to count, and one with a carrier trapped elsewhere 0.5 eV. Charges that weren't tried can be lower, as the film itself can trap further carriers. A bond is any contact within 0.45 Å of the covalent radii's sum that no third atom bridges at over 80°. Formation energies have the Fermi level at the method's own valence edge, and exchange atoms with fcc Co and Si. They leave out what the glass itself gained, where undoing the defect shows a gain. If the Co held all the change, its formal valence would be the charge plus 4. An atom's spin or share is that in its Voronoi cell.", "charges_tried": ["+1", "0", "−1", "−2"], "charges_left_out_as_too_large_for_the_cell": ["−3"], "site": "2 of 6", "place_angstrom": [5.39, 4.93, 5.53], "bonds_of_the_Si_that_was_there_in_r2scan": "O at 1.61, O at 1.62, O at 1.64, N at 1.75 Å", "the_host_cells_atoms_by_number_of_bonds_in_r2scan": {"N": {"3": 20}, "O": {"2": 50}, "Si": {"4": 40}}, "structure_before_relaxing_made_from_the_r2scan_host": {"lattice_angstrom": [[11.634, -0.256, 0.171], [-0.246, 10.845, -0.217], [0.17, -0.221, 11.274]], "positions_angstrom": {"N1": [8.32, 10.47, 7.7], "N2": [6.98, 2.44, 10.48], "N3": [9.08, 9.71, 2.35], "N4": [3.96, 1.21, 9.97], "N5": [8.33, 8.08, 0.65], "N6": [2.62, 1.89, 1.25], "N7": [1.81, 10.09, 5.14], "N8": [1.41, 1.36, 3.61], "N9": [5.89, -0.08, 9.21], "N10": [10.74, 10.32, 4.77], "N11": [5.42, 3.19, 5.36], "N12": [10.48, 3.26, 8.0], "N13": [1.07, 9.55, 2.85], "N14": [8.21, -0.28, 4.99], "N15": [11.22, 9.08, 0.45], "N16": [10.86, 7.43, 2.22], "N17": [5.6, 4.95, 9.58], "N18": [10.18, 1.37, 3.58], "N19": [5.34, 3.08, 8.09], "N20": [-0.11, 7.8, 4.72], "O21": [5.24, 10.31, 4.9], "O22": [11.15, 0.43, 7.83], "O23": [4.52, 2.61, 2.85], "O24": [7.87, 3.74, 8.15], "O25": [1.38, 0.36, 10.49], "O26": [5.9, 7.86, 4.61], "O27": [11.75, 2.07, 5.91], "O28": [9.12, 4.36, 5.88], "O29": [1.71, 5.86, 5.17], "O30": [5.25, 1.02, 0.85], "O31": [6.88, 5.55, 5.53], "O32": [10.81, 0.75, 0.96], "O33": [8.95, 2.41, 1.3], "O34": [11.31, 6.09, 7.1], "O35": [4.63, 5.37, 6.89], "O36": [10.32, 8.5, 7.99], "O37": [0.43, 4.8, 9.52], "O38": [9.09, 1.88, 6.39], "O39": [10.16, 10.27, 9.82], "O40": [7.41, 8.49, 9.22], "O41": [11.44, 5.17, 3.67], "O42": [3.54, 6.33, 0.11], "O43": [1.93, 2.99, 10.53], "O44": [6.6, 1.35, 3.65], "O45": [4.68, 5.6, 4.21], "O46": [3.8, 8.44, 5.98], "O47": [1.3, 2.67, 8.06], "O48": [5.39, 4.92, 1.01], "O49": [9.62, 3.59, 10.44], "O50": [6.78, 3.88, 3.09], "O51": [9.83, 5.87, 9.06], "O52": [6.67, 6.44, 2.63], "O53": [2.02, 3.88, 3.31], "O54": [6.73, 1.18, 6.71], "O55": [2.93, 9.96, 7.92], "O56": [6.09, 7.11, 11.06], "O57": [4.26, 7.54, 2.4], "O58": [2.06, 6.27, 2.49], "O59": [3.76, 0.11, 2.95], "O60": [8.78, 6.82, 6.79], "O61": [7.9, 4.72, 0.89], "O62": [6.95, 9.66, 11.48], "O63": [6.14, 9.01, 7.02], "O64": [4.24, 1.04, 7.07], "O65": [9.13, 6.36, 4.19], "O66": [6.45, 9.67, 2.68], "O67": [0.09, 3.08, 1.82], "O68": [2.95, 4.62, 8.71], "O69": [2.01, 8.18, 0.84], "O70": [1.51, 8.06, 6.86], "Si71": [2.51, 9.27, 6.49], "Si72": [5.29, 8.89, 5.67], "Si73": [1.54, 2.6, 2.43], "Si74": [11.56, 1.11, 4.63], "Si75": [6.72, -0.16, 4.16], "Si76": [0.34, 9.4, 4.43], "Si77": [10.49, 4.37, 9.31], "Si78": [3.0, 7.06, 1.46], "Si79": [7.26, 8.17, 10.78], "Si80": [9.61, -0.23, 3.99], "Si81": [10.37, 1.9, 1.97], "Si82": [0.77, 6.97, 5.93], "Si83": [4.51, 4.57, 8.3], "Si84": [0.61, 8.67, 1.5], "Si85": [8.27, 3.31, 0.14], "Si86": [5.83, 2.75, 3.75], "Si87": [6.72, 4.99, 1.93], "Si88": [8.46, 5.8, 5.57], "Si89": [2.5, 1.51, 10.84], "Si90": [2.34, -0.09, 3.72], "Si91": [1.65, 3.8, 9.18], "Si92": [5.25, 5.72, 11.05], "Si93": [8.2, 0.55, 6.51], "Si94": [1.43, 5.33, 3.64], "Si95": [11.58, -0.48, 11.16], "Si96": [4.25, 0.28, 8.54], "Si97": [6.59, 3.53, 9.15], "Si98": [11.54, 2.0, 7.51], "Si99": [5.68, 1.1, 10.53], "Si100": [7.59, 9.44, 1.58], "Si101": [9.94, 10.1, 8.23], "Si102": [10.06, 6.89, 7.78], "Si103": [6.86, 9.72, 8.29], "Si104": [9.06, 3.33, 7.1], "Si105": [5.33, 6.9, 3.45], "Si106": [5.42, 2.12, 6.72], "Si107": [4.08, 1.36, 1.93], "Si108": [10.67, 6.61, 3.7], "Si109": [9.84, 8.48, 1.32], "Co110": [5.39, 4.93, 5.53]}}, "gap_in_hse06_ev": 5.33, "gap_in_r2scan_ev": 4.35, "levels": [{"charges": "+1/0", "above_valence_edge_in_hse06_ev": 0.01, "below_conduction_edge_in_hse06_ev": 5.32, "above_valence_edge_in_r2scan_ev": -0.41, "notes_on_hse06": ["Here a carrier lies mainly on the film's atoms beyond the defect's first neighbours at charge +1, in a trap that the film has anyway or that the defect made."]}, {"charges": "0/−1", "above_valence_edge_in_hse06_ev": 0.67, "below_conduction_edge_in_hse06_ev": 4.66, "above_valence_edge_in_r2scan_ev": 0.66}, {"charges": "−1/−2", "above_valence_edge_in_hse06_ev": 3.17, "below_conduction_edge_in_hse06_ev": 2.15, "above_valence_edge_in_r2scan_ev": 2.86}], "vertical_levels": [{"from_charge": "0", "to_charge": "−1", "above_valence_edge_in_hse06_ev": 1.53, "below_conduction_edge_in_hse06_ev": 3.79}, {"from_charge": "−1", "to_charge": "−2", "above_valence_edge_in_hse06_ev": 4.2, "below_conduction_edge_in_hse06_ev": 1.13}, {"from_charge": "−2", "to_charge": "−1", "above_valence_edge_in_hse06_ev": 2.16, "below_conduction_edge_in_hse06_ev": 3.16}], "u_by_charge_in_hse06_ev": {"−1": 2.51}, "states_in_hse06": [{"charge": "+1", "unpaired_electrons": 4, "carriers": "some trapped elsewhere in the film", "lowest_of_the_charges_tried_at_fermi_levels": "below 0.01 eV", "formation_energy_in_r2scan_ev": 7.23, "correction_included_in_hse06_ev": 0.4, "bonds_of_the_added_Co": "O at 1.75, O at 1.76, O at 1.79, N at 1.87 Å", "atoms_with_most_spin": [{"atom": "Co110", "spin": 3.33}, {"atom": "N13", "spin": -0.59, "from_the_added_atom_angstrom": 6.9, "bonds": "Si at 1.75, Si at 1.76, Si at 1.79 Å"}, {"atom": "N11", "spin": 0.39, "from_the_added_atom_angstrom": 1.9, "bonds": "Si at 1.71, Si at 1.72, Co at 1.87 Å"}, {"atom": "O35", "spin": 0.38, "from_the_added_atom_angstrom": 1.8, "bonds": "Si at 1.63, Co at 1.76 Å"}], "unpaired_electrons_tried_in_either_method": [0, 2, 4], "starts": {"HSE06": 3, "r²SCAN": 16}, "largest_force_ev_per_angstrom": 0.031, "relaxed_positions_of_atoms_that_moved_over_0.15_angstrom": {"O35": [4.5, 5.46, 7.02], "O45": [4.58, 5.68, 4.08]}}, {"charge": "0", "unpaired_electrons": 5, "carriers": "on or beside the defect", "lowest_of_the_charges_tried_at_fermi_levels": "above 0.01 eV and below 0.67 eV", "formation_energy_in_r2scan_ev": 6.82, "bonds_of_the_added_Co": "O at 1.75, O at 1.76, O at 1.79, N at 1.88 Å", "atoms_with_most_spin": [{"atom": "Co110", "spin": 3.33}, {"atom": "N11", "spin": 0.4, "from_the_added_atom_angstrom": 1.9, "bonds": "Si at 1.71, Si at 1.73, Co at 1.88 Å"}, {"atom": "O35", "spin": 0.37, "from_the_added_atom_angstrom": 1.8, "bonds": "Si at 1.62, Co at 1.76 Å"}, {"atom": "O31", "spin": 0.36, "from_the_added_atom_angstrom": 1.8, "bonds": "Si at 1.60, Co at 1.75 Å"}], "unpaired_electrons_tried_in_either_method": [1, 3, 5], "starts": {"HSE06": 1, "r²SCAN": 18}, "largest_force_ev_per_angstrom": 0.045, "relaxed_positions_of_atoms_that_moved_over_0.15_angstrom": {"O35": [4.5, 5.45, 7.02], "O45": [4.57, 5.68, 4.07]}}, {"charge": "−1", "unpaired_electrons": 4, "carriers": "on or beside the defect", "lowest_of_the_charges_tried_at_fermi_levels": "above 0.67 eV and below 3.17 eV", "formation_energy_in_r2scan_ev": 7.48, "correction_included_in_hse06_ev": 0.31, "bonds_of_the_added_Co": "O at 1.80, O at 1.81, O at 1.86, N at 1.93 Å", "atoms_with_most_spin": [{"atom": "Co110", "spin": 3.17}, {"atom": "O35", "spin": 0.2, "from_the_added_atom_angstrom": 1.8, "bonds": "Si at 1.59, Co at 1.81 Å"}, {"atom": "O31", "spin": 0.18, "from_the_added_atom_angstrom": 1.8, "bonds": "Si at 1.56, Co at 1.80 Å"}, {"atom": "O45", "spin": 0.17, "from_the_added_atom_angstrom": 1.9, "bonds": "Si at 1.60, Co at 1.86 Å"}], "unpaired_electrons_tried_in_either_method": [0, 2, 4], "starts": {"HSE06": 1, "r²SCAN": 15}, "largest_force_ev_per_angstrom": 0.046, "relaxed_positions_of_atoms_that_moved_over_0.15_angstrom": {"N11": [5.36, 3.04, 5.34], "O35": [4.45, 5.55, 7.07], "O43": [1.78, 2.87, 10.55], "O45": [4.48, 5.67, 4.03], "O57": [4.29, 7.66, 2.31], "O68": [2.94, 4.53, 8.88]}}, {"charge": "−2", "unpaired_electrons": 3, "carriers": "on or beside the defect", "lowest_of_the_charges_tried_at_fermi_levels": "above 3.17 eV", "formation_energy_in_r2scan_ev": 10.34, "correction_included_in_hse06_ev": 1.34, "bonds_of_the_added_Co": "O at 1.91, O at 1.91, O at 1.95, N at 2.05 Å", "atoms_with_most_spin": [{"atom": "Co110", "spin": 2.72}], "unpaired_electrons_tried_in_either_method": [1, 3], "starts": {"HSE06": 1, "r²SCAN": 14}, "largest_force_ev_per_angstrom": 0.015, "relaxed_positions_of_atoms_that_moved_over_0.15_angstrom": {"N11": [5.3, 2.95, 5.35], "O25": [1.45, 0.14, 10.54], "O31": [6.9, 5.73, 5.47], "O35": [4.28, 5.52, 7.16], "O43": [1.62, 2.72, 10.53], "O45": [4.4, 5.71, 3.89], "O57": [4.3, 7.73, 2.25], "O68": [2.97, 4.4, 9.09], "Si91": [1.58, 3.69, 9.26], "Si94": [1.57, 5.39, 3.6], "Co110": [5.15, 4.99, 5.54]}}], "notes_on_the_results": {"warnings": ["HSE06 often shares a hole between two O in silica, as at five of our six sites of Al there, where spin resonance finds it on one."]}}